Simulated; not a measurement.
{"formula": "Ca2MnTaO6", "space_group": "P-1", "property": "magnetic ground state among collinear orders", "method": {"name": "r²SCAN+U (U = 1.7 eV on Mn)", "program": "dft", "known_error": "On oxides and halides with a U in our tests, it told rightly whether a magnet has a net moment or is an antiferromagnet in 158 of 184, missed measured ordered moments by 0.3 μB on average, and gave an order to 10 of 11 that really have none. Its competing phases and elements may have used any of our builds. Put on one zero, their energies agreed within 0.13 meV per atom in nine of ten, but about one magnetic run in fifty ended in another state."}, "notes": ["The moments are spins alone, and a site's is that within a sphere whose radius is about 0.4 of its atom's shortest bond.", "A label such as O3 counts that element's sites, in the structure's order.", "The values with spin–orbit coupling rest on a further run, with no atom moved and the spins started along c. All the others leave it out.", "In our tests on oxides, the gap in r²SCAN with a U missed measured ones by 0.5 eV on average, and was about as often too wide as too narrow."], "caution": "Some of these results are doubtful; see the notes after them.", "structure": {"cell": {"a": 5.353, "b": 5.389, "c": 5.548, "alpha": 118.53, "beta": 118.52, "gamma": 90.17}, "sites": [["Ca", "2i", 0.266, 0.7627, 0.5286], ["Mn", "1a", 0, 0, 0], ["Ta", "1e", 0.5, 0.5, 0], ["O", "2i", 0.1505, 0.2375, 0.8936], ["O", "2i", 0.2996, 0.8091, 0.0069], ["O", "2i", 0.3185, 0.3215, 0.5297]], "relaxed_in": "r²SCAN+U (U = 1.7 eV on Mn)", "starting_structure": "a calculated one from the Alexandria database"}, "values": {"magnetic_order": "antiferromagnetic", "kind_of_order_is_decided_in_this_method": true, "net_moment_μB_per_formula_unit": 0.0, "site_moments_μB": {"Mn": [3.29, -3.29], "O3": [0.05, -0.05]}, "with_spin_orbit": {"sizes_of_spin_moments_μB": {"Mn": 3.29}}, "without_it_on_the_same_k_points": {"sizes_of_spin_moments_μB": {"Mn": 3.29}}, "list_of_orders": [{"order": "spins opposed in none of the Mn–Mn pairs at 5.35 Å, all at 5.39 Å and none at 5.55 Å", "energy_meV_per_magnetic_atom": -4.0}, {"order": "spins opposed in all of the Mn–Mn pairs at 5.35 Å, none at 5.39 Å and all at 5.55 Å", "energy_meV_per_magnetic_atom": -4.0}, {"order": "spins opposed in none of the Mn–Mn pairs at 5.35 Å, none at 5.39 Å and all at 5.55 Å", "energy_meV_per_magnetic_atom": -3.9}, {"order": "spins opposed in all of the Mn–Mn pairs at 5.35 Å, all at 5.39 Å and all at 5.55 Å", "energy_meV_per_magnetic_atom": -3.8}, {"order": "parallel spins", "energy_meV_per_magnetic_atom": 0}]}, "ground_state": {"method": "r²SCAN+U", "program": "dft", "energy_above_hull_meV_per_atom": 20}, "notes_on_the_results": {"notes": ["By their coarse meshes of k-points, the list's energies can be several meV off.", "The crystal lies 20 meV per atom above another structure of this formula, one built by analogy with a form of Ca₂CrTaO₆, in space group P-1 too but with its atoms arranged differently.", "Another structure of this formula, one from the Materials Project in space group P2_1/m, lies 7 meV per atom below the crystal.", "Spins are opposed in all of the Mn–Mn pairs at 5.35 Å and in all at 5.39 Å.", "This is the lowest state found from eight collinear starts and from another calculation's result. The list's distances and energies, per Mn, are from rougher runs with fewer k-points, on the structure relaxed from parallel spins. The order that ends lowest has all at 5.35 Å, all at 5.39 Å and half at 5.55 Å opposed. With the two compared states relaxed and with the full k-points, this state lies 7.4 meV per Mn below parallel spins. The order that is lowest in the list ends 3.4 meV per Mn above this one. The list leaves out further states.", "The electrons with a U may settle in several states, and this is the lowest that a search found in this cell.", "The search for the ground state also went on from the structure and moments of another calculation of this crystal, which had ended lower than its usual starts, and whose times aren't counted here."]}}